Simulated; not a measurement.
{"formula": "C20H20Cl14Hg3N4", "space_group": "P-1", "property": "orbital make-up of the electronic states", "method": {"name": "r²SCAN+rVV10, with Löwdin's projections of the states", "program": "our DFT code", "known_error": "In our tests on 61 crystals, our DFT code and VASP agreed within 0.05 eV on a centre and 1 point on a share nine times in ten, but another choice of orbitals often changes a share by 10 to 60% of itself, and typically moves a centre by 0.1 eV, or by 0.3 for an early metal's d and 0.7 for a metal's p."}, "notes": ["Our DFT code projects the states on free atoms' orbitals, made orthogonal by Löwdin's method, and our own script averages over energy, so counts and shares are approximate.", "A shell's centre is the mean energy of the middle 80% of its filled states, over all its element's atoms, and its marks are the means around their 10% and 90% points. Its count includes its share of the bonds, so a formally empty shell has one too.", "Energies are from the valence-band top, and states are counted down to −12 eV, or −17 for Hg 5d. A shell may have gaps between its marks, so its centre is a mean and needn't be a level. Weight in a distant band can pull a mark far out, and the centre too.", "The shares of the highest filled and the lowest empty state are means over any states that are degenerate with them. Those within 0.3 eV can differ, since a flatter band nearby can outweigh that state.", "The rest of the states lies in shells that aren't named, such as most elements' outer s, or in no orbital, as between the atoms. Most metals' empty p shells aren't projected on, so their neighbours' counts and shares take in part of that weight.", "These states are calculated without spin–orbit coupling, which would split Hg 5d.", "The remaining notes are on the crystal's structure and ground state.", "In a crystal of molecules, the gap in r²SCAN+rVV10 was typically 35 to 45% narrower than by G₀W₀ in our tests."], "caution": "Some of these results are doubtful; see the notes after them.", "structure": {"cell": {"a": 7.095, "b": 9.921, "c": 13.014, "alpha": 86.95, "beta": 82.7, "gamma": 74.98}, "sites": [["N", "2i", 0.1968, 0.0564, 0.3947], ["N", "2i", 0.2811, 0.4947, 0.0741], ["H", "2i", 0.0057, 0.2707, 0.5909], ["H", "2i", 0.0706, 0.6781, 0.7344], ["H", "2i", 0.1597, 0.0819, 0.2392], ["H", "2i", 0.1759, 0.6809, 0.1519], ["H", "2i", 0.2309, 0.0363, 0.5512], ["H", "2i", 0.2248, 0.5394, 0.008], ["H", "2i", 0.2902, 0.9565, 0.3833], ["H", "2i", 0.3031, 0.5709, 0.3177], ["H", "2i", 0.3909, 0.3069, -0.0011], ["H", "2i", 0.4776, 0.8188, 0.8429], ["Hg", "1a", 0, 0, 0], ["Hg", "2i", 0.3529, 0.2185, 0.7885], ["C", "2i", 0.0066, 0.739, 0.6701], ["C", "2i", 0.0354, 0.2334, 0.5125], ["C", "2i", 0.0481, 0.6876, 0.57], ["C", "2i", 0.1185, 0.1304, 0.3142], ["C", "2i", 0.1596, 0.1039, 0.4917], ["C", "2i", 0.2517, 0.5717, 0.1592], ["C", "2i", 0.3196, 0.5099, 0.2491], ["C", "2i", 0.3751, 0.3586, 0.0717], ["C", "2i", 0.415, 0.3681, 0.2486], ["C", "2i", 0.4461, 0.2909, 0.1591], ["Cl", "2i", 0.0136, 0.7736, 0.954], ["Cl", "2i", 0.1429, 0.0603, 0.7676], ["Cl", "2i", 0.2045, 0.5263, 0.5492], ["Cl", "2i", 0.2078, 0.4627, 0.8409], ["Cl", "2i", 0.3761, 0.9028, 0.1063], ["Cl", "2i", 0.4624, 0.7651, 0.3957], ["Cl", "2i", 0.4919, 0.2882, 0.3611]], "relaxed_in": "r²SCAN+rVV10", "starting_structure": "a measured one from the Crystallography Open Database"}, "values": {"filled_shells": {"N 2p": {"electrons_per_atom": 3.5, "centre_eV": -6.99, "lower_mark_eV": -11.4, "upper_mark_eV": -2.7}, "H 1s": {"electrons_per_atom": 0.6, "centre_eV": -6.39, "lower_mark_eV": -10.4, "upper_mark_eV": -4.1}, "Hg 5d": {"electrons_per_atom": 9.9, "centre_eV": -5.07, "lower_mark_eV": -5.6, "upper_mark_eV": -3.2}, "C 2p": {"electrons_per_atom": 2.7, "centre_eV": -5.35, "lower_mark_eV": -10.1, "upper_mark_eV": -1.5}, "Cl 3p": {"electrons_per_atom": 5.5, "centre_eV": -1.57, "lower_mark_eV": -4.8, "upper_mark_eV": -0.4}}, "shares_within_0.3_eV_of_the_valence_band_top_percent": {"Cl 3p": 88, "Hg 5d": 9, "C 2p": 1, "the rest": 2}, "shares_within_0.3_eV_of_the_conduction_band_bottom_percent": {"C 2p": 66, "N 2p": 20, "Cl 3p": 7, "the rest": 7}, "shares_of_the_highest_filled_state_percent": {"Cl 3p": 87, "Hg 5d": 10, "C 2p": 1, "the rest": 2}, "shares_of_the_lowest_empty_state_percent": {"C 2p": 65, "N 2p": 17, "Cl 3p": 7, "the rest": 10}}, "ground_state": {"method": "r²SCAN+rVV10", "program": "our DFT code", "energy_above_hull_meV_per_atom": 191, "magnetic_order": "none"}, "notes_on_the_results": {"notes": ["What a shell has below the lowest energy that is counted, as in the 2s bands of N, O and F, is left out, so its count can be short. That limit may run through a band here, so the marks and centres of N 2p, H 1s and C 2p may depend on it."]}, "run_times": {"this_property": ["Our DFT code, r²SCAN+rVV10 single point with density of states (61 atoms, 36 k-points, 240-point k-mesh for the density of states): 3.0 min on 16 vCPUs (AMD EPYC)."]}}